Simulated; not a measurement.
{"formula": "La2MnGe3", "space_group": "Pmm2", "property": "relaxed structure and formation energy", "method": {"name": "r²SCAN", "program": "dft", "known_error": "On magnetic metals in our tests, it missed measured formation enthalpies by 0.08 eV per atom and volumes by 2% on average. Its competing phases and elements may have used any of our builds. Put on one zero, their energies agreed within 0.13 meV per atom in nine of ten, but about one magnetic run in fifty ended in another state."}, "notes": ["A learned potential took the relaxation's first steps, and DFT finished it. No distortion of lower symmetry was looked for, except any that an order of spins or orbitals brings, so the crystal may be unstable against one.", "The hull is built from a list of measured and predicted phases of these elements, in the same method. Most of those were relaxed by a learned potential and then loosely by DFT, which in a few left the potential's cell as it was.", "In our tests the cohesive energies of 22 transition metals missed by 0.4 eV per atom on average, and a compound carries its elements' errors in proportion.", "The states at the Fermi level are averaged over about 0.1 eV.", "A label such as La1 counts that element's sites, in the structure's order.", "The formation energy is relative to double hcp La, antiferromagnetic δ-Mn (lower in r²SCAN than its usual form) and diamond Ge.", "Our list of phases has no other structure of this formula, so none was compared.", "r²SCAN can give a metal moments that are too large, or that the real one lacks, and can choose the wrong order."], "structure": {"cell": {"a": 4.38, "b": 4.387, "c": 7.408}, "sites": [["La", "1a", 0, 0, 0], ["La", "1b", 0, 0.5, 0.5151], ["Mn", "1c", 0.5, 0, 0.3362], ["Ge", "1c", 0.5, 0, 0.6694], ["Ge", "1d", 0.5, 0.5, 0.1826], ["Ge", "1d", 0.5, 0.5, 0.8435]], "relaxed_in": "r²SCAN", "before_relaxation": {"source": "a guess, made by putting other elements into a known structure and scaling its cell", "space_group": "Pmm2", "cell": {"a": 4.283, "b": 4.438, "c": 7.442}, "sites": [["La", "1a", 0, 0, 0], ["La", "1b", 0, 0.5, 0.4933], ["Mn", "1c", 0.5, 0, 0.3172], ["Ge", "1c", 0.5, 0, 0.6413], ["Ge", "1d", 0.5, 0.5, 0.1847], ["Ge", "1d", 0.5, 0.5, 0.8328]]}}, "values": {"formation_energy_eV_per_atom": -0.724, "energy_above_hull_meV_per_atom": 68, "cohesive_energy_eV_per_atom": 4.51, "band_gap_eV": 0.0, "states_at_fermi_level_per_eV_per_atom": 0.48, "unenhanced_sommerfeld_coefficient_mJ_per_K2_per_mol_of_atoms": 1.13, "density_g_per_cm3": 6.42, "volume_Å3_per_atom": 23.72, "magnetic_order": "ferromagnetic", "kind_of_order_is_decided_in_this_method": true, "net_moment_μB_per_formula_unit": 3.51, "dimensions_of_bonding": 3, "is_polar": true, "nearest_neighbours_Å": {"Mn–Ge": 2.47, "Ge–Ge": 2.51, "La–Ge": 3.27}, "neighbours": {"La1": "10 Ge (2 at 3.29, 4 at 3.31 and 4 at 3.38 Å) and 2 Mn at 3.32 Å", "La2": "8 Ge (2 at 3.27 and 6 at 3.30 Å) and 4 Mn at 3.37 Å", "Mn": "3 Ge at 2.47 Å and 6 La (2 at 3.32 and 4 at 3.37 Å)", "Ge1": "1 Mn at 2.47 Å, 2 Ge at 2.54 Å and 6 La (2 at 3.29 and 4 at 3.30 Å)", "Ge2": "2 Mn at 2.47 Å, 1 Ge at 2.51 Å and 6 La (2 at 3.30 and 4 at 3.38 Å)", "Ge3": "3 Ge (1 at 2.51 and 2 at 2.54 Å) and 6 La (2 at 3.27 and 4 at 3.31 Å)"}, "lowest_mixture_of_other_formulas": [{"formula": "LaMn2Ge2", "space_group": "I4/mmm", "share_of_atoms": 0.417, "formation_energy_eV_per_atom": -0.653, "structure_is_from": "the Materials Project"}, {"formula": "La3Ge5", "space_group": "Fdd2", "share_of_atoms": 0.333, "formation_energy_eV_per_atom": -0.855, "structure_is_from": "the Materials Project"}, {"formula": "LaGe", "space_group": "Cmcm", "share_of_atoms": 0.25, "formation_energy_eV_per_atom": -0.942, "structure_is_from": "the Materials Project"}], "energy_above_that_mixture_meV_per_atom": 68}, "run_times": {"relaxation_and_ground_state": ["The learned potential PET-OMat, first guess at the structure, which DFT may not use (6 atoms): 8 s on 4 vCPUs (Intel Xeon).", "r²SCAN single point, 13 runs (spin-polarised): from 16 s (6 atoms, 64 k-points) to 67 s (6 atoms, 630 k-points) on 4 vCPUs (Intel Xeon), summing to 6.5 min.", "r²SCAN single point, 4 runs (spin-polarised): from 22 s (6 atoms, 648 k-points) to 65 s (24 atoms, 162 k-points) on 16 vCPUs, summing to 2.2 min.", "r²SCAN relaxation, 4 runs (spin-polarised): from 19 s (6 atoms, 280 k-points, 6 steps) to 1.7 min (24 atoms, 70 k-points, 4 steps) on 16 vCPUs, summing to 2.8 min.", "r²SCAN single point with band energies (6 atoms, 648 k-points, bands at 282 k-points, spin-polarised): 27 s on 16 vCPUs (AMD EPYC).", "Together these used 1.9 vCPU-hours."]}}